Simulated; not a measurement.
{"material": "amorphous Ge₃₃S₃₁Te₂₉Se₇", "nominal_atomic_percent": {"Ge": 33.0, "S": 31.0, "Se": 7.0, "Te": 29.0}, "how_its_cells_were_made": "A learned potential (a NEP) cooled 6 melts of about 100 atoms (starting temperature 1200 K) at 0.7 K/ps, under 0.3 GPa, and another, PET-MAD, annealed them. VASP, in r²SCAN+rVV10 without spin, then relaxed each glass's atoms and volume at 0 K. The melts were cooled under a load, which was chosen to bring six trial glasses near their measured densities. So fast a quench leaves more disorder than a real glass has, and the composition may really crystallise or unmix.", "cells": 6, "density": {"method": "The volume that VASP's r²SCAN+rVV10 gave after the learned potential's quench.", "known_error": "It was about 4% under the measured density in 32 chalcogenide glasses and films.", "g_per_cm3": 4.15}, "thermal_conductivity": {"method": "Calculated by the harmonic theory of Allen and Feldman, in r²SCAN+rVV10 without spin, by our plane-wave PAW DFT code. That relaxed each cell's atoms again at its volume, to 0.003 eV/Å, and found its force constants by perturbation theory, at 300 eV and Γ. They were interpolated to 4×4×4 wavevectors, with the long-ranged forces of the Born charges. Those forces are left out in cells 1 and 5, and the levels there are smeared by 0.05 eV. A mode's diffusivity sums its couplings to the others by the heat flux, and we gave that sum's delta function a Gaussian's standard deviation of 0.45 to 0.46 meV, which is four spacings of the lower half of the modes. The modes have Bose–Einstein statistics, and the structure is frozen at every temperature. Anharmonicity, the long free paths of sound waves, any electrons' heat and a film's interfaces are left out.", "known_error": "It usually reads low, and it failed its check on changes. For about 35 chalcogenide glasses and films at room temperature, it gave a median of about 0.75 of the measured value, and 0.6 to 1.15 for eight in ten. Most bulk selenides read about 0.7, as did Ge₂Sb₂Te₅, the best-measured film, while one laboratory's films and two Te-rich glasses mostly read high. It followed the changes among bulk Ge–Ga–Se glasses, but among like tellurides it did worse than assuming none. Other temperatures are unchecked, and many such glasses soften or crystallise below 600 K.", "numerical_tests": "In tests on about ten chalcogenide cells, another k-point moved the value at 300 K by up to 4%, and the recommended 500 eV by about 1% at most. Leaving out the Born charges' forces lowered it by 2 to 6%. VASP's force constants, with our own sum, gave 7% more in one cell. Twice the atoms moved GeSe₂'s by −1 ± 3%.", "at_300_k_w_per_m_k": 0.146, "its_standard_error_over_the_cells": 0.002, "by_cell_at_300_k_w_per_m_k": {"1": 0.154, "2": 0.143, "3": 0.152, "4": 0.144, "5": 0.14, "6": 0.141}, "thermal_diffusivity_at_300_k_mm2_per_s": 0.116, "by_temperature_w_per_m_k": {"100 K": 0.129, "150 K": 0.138, "200 K": 0.142, "250 K": 0.144, "300 K": 0.146, "400 K": 0.147, "500 K": 0.148, "600 K": 0.148}, "notes_on_the_results": {"cautions": ["Cell 1: Its response to a field was very uneven, or off by over 10% by the program's estimate, so it was run again without the field.", "Cell 5: Its response to a field was very uneven, or off by over 10% by the program's estimate, so it was run again without the field."]}}, "minimum_thermal_conductivity": {"method": "Cahill and Pohl's formula, for comparison, with the speeds of sound from Voigt's averages of VASP's r²SCAN+rVV10 elastic constants. For those a learned potential proposed how the ions follow a strain.", "known_error": "It reads high. For about 35 chalcogenides, the value at 300 K was a median 1.3 times the measured one, and 1.1 to 2.1 for eight in ten. Such cells' Young's moduli average about 14% under the measured ones, so the speeds are probably a little low.", "longitudinal_and_transverse_speeds_km_per_s": [2.47, 1.38], "at_300_k_w_per_m_k": 0.29, "at_high_temperature_w_per_m_k": 0.3}, "thermodynamics": {"method": "Our harmonic sums over the same r²SCAN+rVV10 modes of our DFT code, at constant volume.", "known_error": "They weren't checked against measurements. They leave out anharmonicity, expansion, the glass transition and the configurational entropy.", "heat_capacity_j_per_g_k": {"100 K": 0.209, "150 K": 0.254, "200 K": 0.279, "250 K": 0.294, "300 K": 0.303, "400 K": 0.312, "500 K": 0.317, "600 K": 0.32}, "vibrational_entropy_at_300_k_j_per_k_and_mole_of_atoms": 38.4, "zero_point_energy_mev_per_atom": 31.4}, "vibrations": {"method": "Our sums over the same harmonic r²SCAN+rVV10 modes and Allen–Feldman diffusivities of our DFT code, with the cells pooled. A participation ratio is 1 where all atoms share a mode's energy equally.", "known_error": "They weren't checked against measurements. In four cells of various glasses, VASP's wavenumbers agreed within about 5 cm⁻¹ (root mean square). So small a cell describes the lowest band poorly, and overstates a localised mode's participation ratio.", "columns": ["per cent of the modes", "their mean diffusivity in mm²/s", "per cent of the conductivity at 300 K", "their mean participation ratio at Γ", "per cent of the infrared intensity at Γ, by the Born charges of cells 2, 3, 4 and 6"], "by_wavenumber_per_cm": {"0 to 50": [14.1, 0.314, 41.2, 0.32, 1.7], "50 to 100": [23.6, 0.167, 36.3, 0.4, 5.4], "100 to 150": [16.8, 0.083, 12.7, 0.29, 8.2], "150 to 200": [12.1, 0.039, 4.2, 0.18, 8.1], "200 to 250": [8.7, 0.026, 1.9, 0.1, 9.8], "250 to 300": [5.1, 0.013, 0.5, 0.06, 9.6], "300 to 350": [6.6, 0.018, 0.9, 0.07, 19.9], "350 to 400": [9.7, 0.03, 2.1, 0.1, 31.2], "400 to 450": [3.2, 0.01, 0.2, 0.06, 6.1]}}, "dielectric_response": {"method": "Perturbation theory in r²SCAN+rVV10 by our DFT code, on one shifted k-point, with the ions' part from the harmonic modes at Γ. One soft mode can dominate that part in a cell, so these are medians over cells 2, 3, 4 and 6.", "known_error": "These weren't checked against measurements, and defect levels in a quenched cell's gap can inflate them. In 99 chalcogenide cells the electronic constant was a median 6% above that of a method in VASP, and the static one 9%. In cells 2, 3, 4 and 6, the program warned that the k-points may be too few for this response.", "electronic_dielectric_constant": 8.7, "static_dielectric_constant": 14.9, "mean_born_charges_e": {"Ge": 2.38, "S": -1.71, "Se": -1.48, "Te": -0.52}}, "run_times": ["r²SCAN+rVV10 relaxation, perturbation theory with a field and Allen–Feldman sums in our DFT code, 6 runs (100 atoms): 711 to 991 s each on 16 vCPUs (AMD EPYC).", "r²SCAN+rVV10 relaxation, perturbation theory and Allen–Feldman sums in our DFT code, 2 runs (100 atoms): 775 to 806 s each on 16 vCPUs (AMD EPYC)."]}